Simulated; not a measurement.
{"formula": "Ba2YTaO6", "space_group": "Fm-3m", "property": "point defect", "of": {"defect": "N on O's site"}, "method": {"name": "r²SCAN supercell at one k-point, searched from several starting structures in PBEsol, relaxed in VASP, given its energies by single points in our DFT code, corrected for its size, and set against HSE06's band edges", "program": "VASP 6.6.1 for the supercells' structures, with our DFT code for their energies, our DFT code for the band edges and the permittivity, and pydefect 0.10.1 for the correction", "known_error": "Twenty-four acceptors' levels were 0.26 eV from measured ones on average, and mostly too deep; formation energies were 0.5 eV off for Schottky and Frenkel pairs, nearly all in halides, and a like calculation of neutral oxygen vacancies was 0.8 eV off. All those tests but the oxygen vacancies' had VASP's energies for the supercells, and not our DFT code's. The cells weren't relaxed again in our DFT code, which would usually change the energies only slightly. A capture's relaxation and emission peak are more sensitive to that."}, "notes": ["Only the nearest neighbours are listed, so longer bonds may be left out. In such a compound of Ta, HSE06's gap may be too wide as well as too narrow, and the levels' depths err with it. The edges' error also passes into the formation energies of charged states, and of those with a shallow or localised carrier.", "The remaining notes are on the crystal's structure and ground state.", "In a wide-gap oxide of Ti, V, Nb, Ta, Mo or W, the gap in r²SCAN is typically 0 to 15% below the measured edge of absorption, by our tests."], "caution": "Some of these results are doubtful; see the notes after them.", "values": {"host_band_gap_eV": 4.96, "stable_charges": [3, 2, 0, -1], "further_charges_may_be_stable": true, "transition_levels": [{"charges": "+3/+2", "above_valence_band_eV": 0.79, "below_conduction_band_eV": 4.17}, {"charges": "+2/0", "above_valence_band_eV": 1.64, "below_conduction_band_eV": 3.33}, {"charges": "0/-1", "above_valence_band_eV": 1.89, "below_conduction_band_eV": 3.07}], "formation_energy_with_fermi_level_at_valence_band_top_eV": {"+3": -2.15, "+2": -1.36, "+1": 0.34, "0": 1.92, "-1": 3.81}, "formation_energy_with_fermi_level_in_mid_gap_eV": 1.33, "growth_for_these_energies": {"favours_the_defect": "most", "chemical_potentials_from_elements_at_0_K_eV": {"N": -1.03, "O": -4.5}, "in_equilibrium_with": ["N₂ gas at 1000 K and 1 bar", "solid Y₂O₃ from the Materials Project", "solid Ba₂TaN₃ from the Materials Project"]}, "unpaired_electrons": {"+3": 0, "+2": 1, "0": 1, "-1": 0}, "capture_of_a_carrier": {"charge_before": 0, "captures": "electron", "zero_phonon_line_eV": 3.07, "relaxation_energy_eV": 1.28, "mean_phonon_energy_meV": 48, "huang_rhys_factor": null, "classical_barrier_to_nonradiative_capture_eV": null, "emission_peak_if_radiative_eV": 1.79, "emission_width_at_300_K_eV": 0.68}}, "structure": {"cell": {"a": 8.458}, "sites": [["Ba", "8c", 0.25, 0.25, 0.25], ["Y", "4a", 0, 0, 0], ["Ta", "4b", 0.5, 0.5, 0.5], ["O", "24e", 0.2643, 0, 0]], "relaxed_in": "r²SCAN", "starting_structure": "a calculated one from the Materials Project"}, "ground_state": {"method": "r²SCAN", "program": "our DFT code", "energy_above_hull_meV_per_atom": 0, "magnetic_order": "none"}, "notes_on_the_results": {"notes": ["The perfect crystal gains by a distortion that a defect or a carrier set off in another calculation, so it is probably unstable at 0 K, and these numbers are for the undistorted form.", "Charges from +3 to −1 were calculated, in a supercell of 60 atoms whose images lie 10.4 Å apart. There, at one mean-value k-point, away from Γ, VASP relaxed 17 defect structures with PBEsol, and then, with r²SCAN, the best at each charge that the defect held. A relaxation stops, often at its first step in the second functional, once it is predicted to gain under 4 meV more in the first or 8 meV in the second, and that gain is counted. One that runs out of steps may have up to 50 meV left. The size correction (after Kumagai and Oba) uses a static permittivity of 44.", "Aligned by the mean electrostatic potential, HSE06's valence-band top lies 0.72 eV below r²SCAN's, and its conduction-band bottom 0.28 eV above r²SCAN's, whose gap is 3.96 eV with the supercell's settings. These values leave out spin–orbit coupling, which narrows the ground state's gap by 0.07 eV. Unless it is said below, a deep level stays put while those edges move, so its depth changes by that edge's shift.", "The formation energies and levels are from single points in our DFT code with r²SCAN, at the same k-point, on the structures that VASP relaxed: the perfect cell's and the defect's at charges of +3, +2, +1, 0 and −1. The elements' energies are our DFT code's too, as the chemical potentials are. The structures, the spins, the orbitals that decide which states count and the relaxation that follows a capture are VASP's. So are r²SCAN's own gap and band edges above.", "The level (+2/0) takes more than one electron at once, but there the charge +1 lies 0.06 eV higher, so near that a negative U isn't shown.", "At a charge of −1, it has 1 Ta at 1.90 Å and 1 Y at 2.26 Å, where O had 1 Ta at 1.99 Å and 1 Y at 2.24 Å. At a charge of 0, with one unpaired electron and 69% of the atoms' spin on one N, it has 1 Ta at 2.05 Å, 1 Y at 2.32 Å and 2 Ba at 2.91 Å, where O had 1 Ta at 1.99 Å, 1 Y at 2.24 Å and 2 Ba at 2.99 Å. At a charge of +2, with one unpaired electron and 62% of the atoms' spin on one N, it has 1 O at 1.39 Å and 1 Ta at 2.11 Å, where O had 1 Ta at 1.99 Å and 1 Y at 2.24 Å (of which 1 Y is now 2.58 Å away), and lies 0.7 Å off the site, and one O atom has moved 0.9 Å towards the defect's site. At a charge of +3, it has 2 O at 1.47 to 1.50 Å and 1 Ta at 2.04 Å, where O had 1 Ta at 1.99 Å and 1 Y at 2.24 Å (of which 1 Y is now 2.82 Å away), and lies 1.0 Å off the site, and 2 O atoms have moved 0.7 Å towards the defect's site.", "At a charge of 0 the defect can capture an electron from the conduction-band bottom, which frees 3.07 eV. The atoms then move, by 6.1 amu^½ Å in mass-weighted distance, and give 1.28 eV to phonons, so the emission peaks at 1.79 eV. Of that relaxation, 0.41 eV is the correction for the cell's size, mostly for the ions' polarisation beyond it. The motion and its forces are only those within the cell. By the forces that set off that motion, the phonons' mean energy is 48 meV. That makes the band 0.58 eV wide at half its height in the cold, and 0.68 eV at 300 K. The classical barrier to capture and the Huang–Rhys factor are too sensitive to the small forces that were left on the initial structure to be given. Any error in HSE06's gap passes into these energies. Stiff modes rule the phonons' mean energy, so a Huang–Rhys factor made from it would be a lower bound. In our tests in GaN, this method's emission peaks were 0.15 to 0.9 eV too low.", "N₂ and O₂ are taken as no richer than at 1000 K and 1 bar, and all else is at 0 K. With the Fermi level less than 0.72 eV above the valence-band top, or less than 1.15 eV below the conduction-band bottom, its energy is below zero, so it would form until it had pushed the Fermi level back.", "Another form of this crystal is 1 meV per atom lower, so this one may be unstable to a distortion that this supercell can't hold."]}, "run_times": {"this_property": ["Our DFT code, HSE06 single point (10 atoms, 4×4×4 k-mesh): 15 s on 16 vCPUs (AMD EPYC).", "Our DFT code, r²SCAN single point with band energies (10 atoms, 5×5×5 k-mesh, bands at 4 k-points): 6 s on 4 vCPUs (AMD EPYC).", "Our DFT code, r²SCAN DFPT Γ-point phonons, permittivity and Born charges with their ground state (10 atoms, 4×4×4 k-mesh, further k-points of its own for the field's response): 40 s on 4 vCPUs (Intel Xeon).", "pydefect, finite-size charge corrections, 20 runs: 2 to 3 s each on 4 vCPUs, summing to 45 s.", "Our DFT code, r²SCAN single point, 6 runs (60 atoms, 1 k-point): from 15 s (charged cell) to 40 s (spin-polarised) on 4 vCPUs (Intel Xeon), summing to 2.3 min.", "Its runs, timed or not, include those on the perfect crystal, and any on an element, but not those behind its hull of competing phases."]}}